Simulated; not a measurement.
{"series": "Ions by the loss of Cl from GeCl2(NH2)ₙ, in the gas", "what_changes": "the number of NH2 ligands, n", "about": "These values are gathered from the members' own records, and the series may have further members that aren't given here. A pair of members is compared in the methods that have both. The methods disagree on it if two put it in opposite orders, each by more than any stated margin, and it's otherwise too close to tell if one is within that margin. Signs are counted likewise. A percentage is null where the mean size is within the margin. Agreement between methods doesn't show that they're right.", "quantities": [{"quantity": "the threshold at 0 K of dissociative attachment, with the electron on what is lost, in eV", "methods_and_checks": ["A threshold is the least energy that an electron has to bring for the parts at rest, with no barrier or resonance calculated, and a negative one means that the step gives out energy. Single points in PySCF, in a triple-zeta basis with diffuse functions (quadruple zeta for CCSD(T)), on ωB97X-D3(BJ) structures, with a shared spin–orbit shift and, unless the value is vertical, zero-point energy. A member may never have been made. Each ion has the lowest form that any start reached. Other isomers weren't searched for, and may lie lower. Thresholds of attachment aren't checked against measurements."], "members": [{"member": "e⁻ + GeCl2 → GeCl + Cl⁻", "ωB97M-V": 0.48, "PBE0-D3(BJ)": 0.55, "r²SCAN-D4": 0.55, "B2GP-PLYP-D3(BJ)": 0.53, "CCSD(T)": 0.5}, {"member": "e⁻ + GeCl2(NH2) → GeCl(NH2) + Cl⁻", "ωB97M-V": -1.7, "PBE0-D3(BJ)": -1.47, "r²SCAN-D4": -1.43, "B2GP-PLYP-D3(BJ)": -1.61, "CCSD(T)": -1.66}, {"member": "e⁻ + GeCl2(NH2)2 → GeCl(NH2)2 + Cl⁻", "ωB97M-V": 0.53, "PBE0-D3(BJ)": 0.53, "r²SCAN-D4": 0.44, "B2GP-PLYP-D3(BJ)": 0.58, "CCSD(T)": 0.63}], "agreement": {"margin": 0.05, "all methods": {"on_each_member's_sign": {"agree": 3, "disagree": 0}, "on_each_pair's_order": {"agree": 2, "disagree": 1}}, "PBE0-D3(BJ) against ωB97M-V": {"on_each_member's_sign": {"agree": 3, "disagree": 0}, "on_each_pair's_order": {"agree": 2, "disagree": 0, "too_close_to_tell": 1}, "mean_difference": 0.1, "mean_absolute_difference_as_percent_of_the_mean_size": 11.1, "mean_absolute_difference_in_changes_between_members_as_percent_of_their_mean_size": 10.3}, "r²SCAN-D4 against ωB97M-V": {"on_each_member's_sign": {"agree": 3, "disagree": 0}, "on_each_pair's_order": {"agree": 2, "disagree": 0, "too_close_to_tell": 1}, "mean_difference": 0.0833, "mean_absolute_difference_as_percent_of_the_mean_size": 15.9, "mean_absolute_difference_in_changes_between_members_as_percent_of_their_mean_size": 16.1}, "B2GP-PLYP-D3(BJ) against ωB97M-V": {"on_each_member's_sign": {"agree": 3, "disagree": 0}, "on_each_pair's_order": {"agree": 2, "disagree": 0, "too_close_to_tell": 1}, "mean_difference": 0.0633, "mean_absolute_difference_as_percent_of_the_mean_size": 7.0, "mean_absolute_difference_in_changes_between_members_as_percent_of_their_mean_size": 1.8}, "CCSD(T) against ωB97M-V": {"on_each_member's_sign": {"agree": 3, "disagree": 0}, "on_each_pair's_order": {"agree": 2, "disagree": 0, "too_close_to_tell": 1}, "mean_difference": 0.0533, "mean_absolute_difference_as_percent_of_the_mean_size": 5.9, "mean_absolute_difference_in_changes_between_members_as_percent_of_their_mean_size": 3.6}}}, {"quantity": "the threshold at 0 K of dissociative ionisation, in eV", "methods_and_checks": ["A threshold is the least energy that an electron has to bring for the parts at rest, with no barrier or resonance calculated, and a negative one means that the step gives out energy. Single points in PySCF, in a triple-zeta basis with diffuse functions (quadruple zeta for CCSD(T)), on ωB97X-D3(BJ) structures, with a shared spin–orbit shift and, unless the value is vertical, zero-point energy. A member may never have been made. Each ion has the lowest form that any start reached. Other isomers weren't searched for, and may lie lower. The check that follows covers only the members that are marked as within it. On 16 measured thresholds of dissociative ionisation (of halomethanes, three hydrides and three carbonyls), ωB97M-V is off by a mean of 0.25 eV (2.1%), which passes the limit of 3% that was set beforehand, as do its trends."], "members": [{"member": "e⁻ + GeCl2 → GeCl⁺ + Cl + 2 e⁻", "ωB97M-V": 11.38, "PBE0-D3(BJ)": 11.49, "r²SCAN-D4": 11.6, "B2GP-PLYP-D3(BJ)": 11.38, "CCSD(T)": 11.4}, {"member": "e⁻ + GeCl2(NH2) → GeCl(NH2)⁺ + Cl + 2 e⁻", "ωB97M-V": 11.4, "PBE0-D3(BJ)": 11.45, "r²SCAN-D4": 11.53, "B2GP-PLYP-D3(BJ)": 11.37, "CCSD(T)": 11.41}, {"member": "e⁻ + GeCl2(NH2)2 → GeCl(NH2)2⁺ + Cl + 2 e⁻", "ωB97M-V": 10.93, "PBE0-D3(BJ)": 10.91, "r²SCAN-D4": 10.97, "B2GP-PLYP-D3(BJ)": 10.88, "CCSD(T)": 10.94}], "agreement": {"margin": 0.05, "all methods": {"on_each_member's_sign": {"agree": 3, "disagree": 0}, "on_each_pair's_order": {"agree": 2, "disagree": 0, "too_close_to_tell": 1}}, "PBE0-D3(BJ) against ωB97M-V": {"on_each_member's_sign": {"agree": 3, "disagree": 0}, "on_each_pair's_order": {"agree": 2, "disagree": 0, "too_close_to_tell": 1}, "mean_difference": 0.0467, "mean_absolute_difference_as_percent_of_the_mean_size": 0.5, "mean_absolute_difference_in_changes_between_members_as_percent_of_their_mean_size": 27.7}, "r²SCAN-D4 against ωB97M-V": {"on_each_member's_sign": {"agree": 3, "disagree": 0}, "on_each_pair's_order": {"agree": 2, "disagree": 0, "too_close_to_tell": 1}, "mean_difference": 0.13, "mean_absolute_difference_as_percent_of_the_mean_size": 1.2, "mean_absolute_difference_in_changes_between_members_as_percent_of_their_mean_size": 38.3}, "B2GP-PLYP-D3(BJ) against ωB97M-V": {"on_each_member's_sign": {"agree": 3, "disagree": 0}, "on_each_pair's_order": {"agree": 2, "disagree": 0, "too_close_to_tell": 1}, "mean_difference": -0.0267, "mean_absolute_difference_as_percent_of_the_mean_size": 0.2, "mean_absolute_difference_in_changes_between_members_as_percent_of_their_mean_size": 10.6}, "CCSD(T) against ωB97M-V": {"on_each_member's_sign": {"agree": 3, "disagree": 0}, "on_each_pair's_order": {"agree": 2, "disagree": 0, "too_close_to_tell": 1}, "mean_difference": 0.0133, "mean_absolute_difference_as_percent_of_the_mean_size": 0.1, "mean_absolute_difference_in_changes_between_members_as_percent_of_their_mean_size": 2.1}}}, {"quantity": "the threshold at 0 K of dissociative attachment, with the electron on what remains, in eV", "methods_and_checks": ["A threshold is the least energy that an electron has to bring for the parts at rest, with no barrier or resonance calculated, and a negative one means that the step gives out energy. Single points in PySCF, in a triple-zeta basis with diffuse functions (quadruple zeta for CCSD(T)), on ωB97X-D3(BJ) structures, with a shared spin–orbit shift and, unless the value is vertical, zero-point energy. A member may never have been made. Each ion has the lowest form that any start reached. Other isomers weren't searched for, and may lie lower. Thresholds of attachment aren't checked against measurements."], "members": [{"member": "e⁻ + GeCl2 → GeCl⁻ + Cl", "ωB97M-V": 2.85, "PBE0-D3(BJ)": 2.74, "r²SCAN-D4": 2.72, "B2GP-PLYP-D3(BJ)": 2.8, "CCSD(T)": 2.73}, {"member": "e⁻ + GeCl2(NH2) → GeCl(NH2)⁻ + Cl", "ωB97M-V": 1.38, "PBE0-D3(BJ)": 1.48, "r²SCAN-D4": 1.54, "B2GP-PLYP-D3(BJ)": 1.41, "CCSD(T)": 1.35}, {"member": "e⁻ + GeCl2(NH2)2 → GeCl(NH2)2⁻ + Cl", "ωB97M-V": 1.62, "PBE0-D3(BJ)": 1.73, "r²SCAN-D4": 1.71, "B2GP-PLYP-D3(BJ)": 1.69, "CCSD(T)": 1.68}], "agreement": {"margin": 0.05, "all methods": {"on_each_member's_sign": {"agree": 3, "disagree": 0}, "on_each_pair's_order": {"agree": 3, "disagree": 0}}, "PBE0-D3(BJ) against ωB97M-V": {"on_each_member's_sign": {"agree": 3, "disagree": 0}, "on_each_pair's_order": {"agree": 3, "disagree": 0}, "mean_difference": 0.0333, "mean_absolute_difference_as_percent_of_the_mean_size": 5.5, "mean_absolute_difference_in_changes_between_members_as_percent_of_their_mean_size": 15.0}, "r²SCAN-D4 against ωB97M-V": {"on_each_member's_sign": {"agree": 3, "disagree": 0}, "on_each_pair's_order": {"agree": 3, "disagree": 0}, "mean_difference": 0.04, "mean_absolute_difference_as_percent_of_the_mean_size": 6.5, "mean_absolute_difference_in_changes_between_members_as_percent_of_their_mean_size": 19.7}, "B2GP-PLYP-D3(BJ) against ωB97M-V": {"on_each_member's_sign": {"agree": 3, "disagree": 0}, "on_each_pair's_order": {"agree": 3, "disagree": 0}, "mean_difference": 0.0167, "mean_absolute_difference_as_percent_of_the_mean_size": 2.6, "mean_absolute_difference_in_changes_between_members_as_percent_of_their_mean_size": 8.2}, "CCSD(T) against ωB97M-V": {"on_each_member's_sign": {"agree": 3, "disagree": 0}, "on_each_pair's_order": {"agree": 3, "disagree": 0}, "mean_difference": -0.03, "mean_absolute_difference_as_percent_of_the_mean_size": 3.6, "mean_absolute_difference_in_changes_between_members_as_percent_of_their_mean_size": 12.2}}}]}